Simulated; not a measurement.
{"series": "Ions by the loss of OH from Zr(OH)ₙ, in the gas", "what_changes": "the number of OH ligands, n", "about": "These values are gathered from the members' own records, and the series may have further members that aren't given here. A pair of members is compared in the methods that have both. The methods disagree on it if two put it in opposite orders, each by more than any stated margin, and it's otherwise too close to tell if one is within that margin. Signs are counted likewise. A percentage is null where the mean size is within the margin. Agreement between methods doesn't show that they're right.", "quantities": [{"quantity": "the threshold at 0 K of dissociative attachment, with the electron on what is lost, in eV", "methods_and_checks": ["A threshold is the least energy that an electron has to bring for the parts at rest, with no barrier or resonance calculated, and a negative one means that the step gives out energy. Single points in PySCF, in a triple-zeta basis with diffuse functions (quadruple zeta for CCSD(T)), on ωB97X-D3(BJ) structures, with a shared spin–orbit shift and, unless the value is vertical, zero-point energy. A member may never have been made. Each ion has the lowest form that any start reached. Other isomers weren't searched for, and may lie lower. Thresholds of attachment aren't checked against measurements."], "members": [{"member": "e⁻ + Zr(OH) → Zr + OH⁻", "note": "In the reference determinant of B2GP-PLYP-D3(BJ), Zr(OH) is a mixture of spins (⟨S²⟩ is 0.98, against 0.75 for a pure doublet), which makes B2GP-PLYP-D3(BJ) less sure. One determinant may give only part of the spin–orbit lowering of the free Zr, so thresholds that produce it may be too high.", "ωB97M-V": 3.48, "PBE0-D3(BJ)": 3.57, "r²SCAN-D4": 3.57, "B2GP-PLYP-D3(BJ)": 3.43, "CCSD(T)": 3.52}, {"member": "e⁻ + Zr(OH)2 → Zr(OH) + OH⁻", "note": "The methods disagree on the spin of Zr(OH)2: the singlet is lower in ωB97M-V, by up to 0.05 eV. The relaxed Zr(OH)2 is taken as the triplet in every method. In the reference determinant of B2GP-PLYP-D3(BJ), Zr(OH) is a mixture of spins (⟨S²⟩ is 0.98, against 0.75 for a pure doublet), which makes B2GP-PLYP-D3(BJ) less sure.", "ωB97M-V": 3.62, "PBE0-D3(BJ)": 3.92, "r²SCAN-D4": 3.92, "B2GP-PLYP-D3(BJ)": 3.74, "CCSD(T)": 3.54}, {"member": "e⁻ + Zr(OH)3 → Zr(OH)2 + OH⁻", "note": "The methods disagree on the spin of Zr(OH)2: the singlet is lower in ωB97M-V, by up to 0.05 eV. The relaxed Zr(OH)2 is taken as the triplet in every method.", "ωB97M-V": 4.04, "PBE0-D3(BJ)": 3.97, "r²SCAN-D4": 3.97, "B2GP-PLYP-D3(BJ)": 4.01, "CCSD(T)": 4.01}, {"member": "e⁻ + Zr(OH)4 → Zr(OH)3 + OH⁻", "ωB97M-V": 3.68, "PBE0-D3(BJ)": 3.65, "r²SCAN-D4": 3.63, "B2GP-PLYP-D3(BJ)": 3.66, "CCSD(T)": 3.64}], "agreement": {"margin": 0.05, "all methods": {"on_each_member's_sign": {"agree": 4, "disagree": 0}, "on_each_pair's_order": {"agree": 3, "disagree": 1, "too_close_to_tell": 2}}, "PBE0-D3(BJ) against ωB97M-V": {"on_each_member's_sign": {"agree": 4, "disagree": 0}, "on_each_pair's_order": {"agree": 4, "disagree": 1, "too_close_to_tell": 1}, "mean_difference": 0.0725, "mean_absolute_difference_as_percent_of_the_mean_size": 3.3, "mean_absolute_difference_in_changes_between_members_as_percent_of_their_mean_size": 70.7}, "r²SCAN-D4 against ωB97M-V": {"on_each_member's_sign": {"agree": 4, "disagree": 0}, "on_each_pair's_order": {"agree": 4, "disagree": 1, "too_close_to_tell": 1}, "mean_difference": 0.0675, "mean_absolute_difference_as_percent_of_the_mean_size": 3.4, "mean_absolute_difference_in_changes_between_members_as_percent_of_their_mean_size": 71.8}, "B2GP-PLYP-D3(BJ) against ωB97M-V": {"on_each_member's_sign": {"agree": 4, "disagree": 0}, "on_each_pair's_order": {"agree": 5, "disagree": 1}, "mean_difference": 0.005, "mean_absolute_difference_as_percent_of_the_mean_size": 1.5, "mean_absolute_difference_in_changes_between_members_as_percent_of_their_mean_size": 29.9}, "CCSD(T) against ωB97M-V": {"on_each_member's_sign": {"agree": 4, "disagree": 0}, "on_each_pair's_order": {"agree": 5, "disagree": 0, "too_close_to_tell": 1}, "mean_difference": -0.0275, "mean_absolute_difference_as_percent_of_the_mean_size": 1.3, "mean_absolute_difference_in_changes_between_members_as_percent_of_their_mean_size": 21.3}}}, {"quantity": "the threshold at 0 K of dissociative ionisation, in eV", "methods_and_checks": ["A threshold is the least energy that an electron has to bring for the parts at rest, with no barrier or resonance calculated, and a negative one means that the step gives out energy. Single points in PySCF, in a triple-zeta basis with diffuse functions (quadruple zeta for CCSD(T)), on ωB97X-D3(BJ) structures, with a shared spin–orbit shift and, unless the value is vertical, zero-point energy. A member may never have been made. Each ion has the lowest form that any start reached. Other isomers weren't searched for, and may lie lower. The check that follows covers only the members that are marked as within it. On 16 measured thresholds of dissociative ionisation (of halomethanes, three hydrides and three carbonyls), ωB97M-V is off by a mean of 0.25 eV (2.1%), which passes the limit of 3% that was set beforehand, as do its trends."], "members": [{"member": "e⁻ + Zr(OH) → Zr⁺ + OH + 2 e⁻", "note": "In the reference determinant of B2GP-PLYP-D3(BJ), Zr(OH) is a mixture of spins (⟨S²⟩ is 0.98, against 0.75 for a pure doublet), which makes B2GP-PLYP-D3(BJ) less sure. One determinant may give only part of the spin–orbit lowering of the free Zr⁺, so thresholds that produce it may be too high.", "ωB97M-V": 11.74, "PBE0-D3(BJ)": 11.47, "r²SCAN-D4": 11.54, "B2GP-PLYP-D3(BJ)": 11.68, "CCSD(T)": 11.92}, {"member": "e⁻ + Zr(OH)2 → Zr(OH)⁺ + OH + 2 e⁻", "note": "The methods disagree on the spin of Zr(OH)2: the singlet is lower in ωB97M-V, by up to 0.05 eV. The relaxed Zr(OH)2 is taken as the triplet in every method.", "ωB97M-V": 11.53, "PBE0-D3(BJ)": 11.49, "r²SCAN-D4": 11.53, "B2GP-PLYP-D3(BJ)": 11.6, "CCSD(T)": 11.67}, {"member": "e⁻ + Zr(OH)3 → Zr(OH)2⁺ + OH + 2 e⁻", "ωB97M-V": 11.79, "PBE0-D3(BJ)": 11.67, "r²SCAN-D4": 11.69, "B2GP-PLYP-D3(BJ)": 11.87, "CCSD(T)": 11.94}, {"member": "e⁻ + Zr(OH)4 → Zr(OH)3⁺ + OH + 2 e⁻", "ωB97M-V": 11.71, "PBE0-D3(BJ)": 11.55, "r²SCAN-D4": 11.57, "B2GP-PLYP-D3(BJ)": 11.75, "CCSD(T)": 11.81}], "agreement": {"margin": 0.05, "all methods": {"on_each_member's_sign": {"agree": 4, "disagree": 0}, "on_each_pair's_order": {"agree": 2, "disagree": 1, "too_close_to_tell": 3}}, "PBE0-D3(BJ) against ωB97M-V": {"on_each_member's_sign": {"agree": 4, "disagree": 0}, "on_each_pair's_order": {"agree": 3, "disagree": 0, "too_close_to_tell": 3}, "mean_difference": -0.147, "mean_absolute_difference_as_percent_of_the_mean_size": 1.3, "mean_absolute_difference_in_changes_between_members_as_percent_of_their_mean_size": 90.1}, "r²SCAN-D4 against ωB97M-V": {"on_each_member's_sign": {"agree": 4, "disagree": 0}, "on_each_pair's_order": {"agree": 2, "disagree": 0, "too_close_to_tell": 4}, "mean_difference": -0.11, "mean_absolute_difference_as_percent_of_the_mean_size": 0.9, "mean_absolute_difference_in_changes_between_members_as_percent_of_their_mean_size": 79.0}, "B2GP-PLYP-D3(BJ) against ωB97M-V": {"on_each_member's_sign": {"agree": 4, "disagree": 0}, "on_each_pair's_order": {"agree": 4, "disagree": 0, "too_close_to_tell": 2}, "mean_difference": 0.0325, "mean_absolute_difference_as_percent_of_the_mean_size": 0.5, "mean_absolute_difference_in_changes_between_members_as_percent_of_their_mean_size": 55.6}, "CCSD(T) against ωB97M-V": {"on_each_member's_sign": {"agree": 4, "disagree": 0}, "on_each_pair's_order": {"agree": 4, "disagree": 0, "too_close_to_tell": 2}, "mean_difference": 0.143, "mean_absolute_difference_as_percent_of_the_mean_size": 1.2, "mean_absolute_difference_in_changes_between_members_as_percent_of_their_mean_size": 30.9}}}, {"quantity": "the threshold at 0 K of dissociative attachment, with the electron on what remains, in eV", "methods_and_checks": ["A threshold is the least energy that an electron has to bring for the parts at rest, with no barrier or resonance calculated, and a negative one means that the step gives out energy. Single points in PySCF, in a triple-zeta basis with diffuse functions (quadruple zeta for CCSD(T)), on ωB97X-D3(BJ) structures, with a shared spin–orbit shift and, unless the value is vertical, zero-point energy. A member may never have been made. Each ion has the lowest form that any start reached. Other isomers weren't searched for, and may lie lower. Thresholds of attachment aren't checked against measurements."], "members": [{"member": "e⁻ + Zr(OH) → Zr⁻ + OH", "note": "In the reference determinant of B2GP-PLYP-D3(BJ), Zr(OH) is a mixture of spins (⟨S²⟩ is 0.98, against 0.75 for a pure doublet), which makes B2GP-PLYP-D3(BJ) less sure. One determinant may give only part of the spin–orbit lowering of the free Zr⁻, so thresholds that produce it may be too high.", "ωB97M-V": 4.89, "PBE0-D3(BJ)": 4.54, "r²SCAN-D4": 4.51, "B2GP-PLYP-D3(BJ)": 4.97, "CCSD(T)": 4.98}, {"member": "e⁻ + Zr(OH)2 → Zr(OH)⁻ + OH", "note": "The methods disagree on the spin of Zr(OH)2: the singlet is lower in ωB97M-V, by up to 0.05 eV. The relaxed Zr(OH)2 is taken as the triplet in every method. In the reference determinant of B2GP-PLYP-D3(BJ), Zr(OH)⁻ is a mixture of spins (⟨S²⟩ is 2.21, against 2.00 for a pure triplet), which makes B2GP-PLYP-D3(BJ) less sure.", "ωB97M-V": 4.88, "PBE0-D3(BJ)": 4.86, "r²SCAN-D4": 4.92, "B2GP-PLYP-D3(BJ)": 5.1, "CCSD(T)": 4.89}, {"member": "e⁻ + Zr(OH)3 → Zr(OH)2⁻ + OH", "ωB97M-V": 5.09, "PBE0-D3(BJ)": 5.1, "r²SCAN-D4": 5.17, "B2GP-PLYP-D3(BJ)": 5.16, "CCSD(T)": 5.06}, {"member": "e⁻ + Zr(OH)4 → Zr(OH)3⁻ + OH", "ωB97M-V": 5.16, "PBE0-D3(BJ)": 5.01, "r²SCAN-D4": 5.06, "B2GP-PLYP-D3(BJ)": 5.12, "CCSD(T)": 5.04}], "agreement": {"margin": 0.05, "all methods": {"on_each_member's_sign": {"agree": 4, "disagree": 0}, "on_each_pair's_order": {"agree": 3, "disagree": 2, "too_close_to_tell": 1}}, "PBE0-D3(BJ) against ωB97M-V": {"on_each_member's_sign": {"agree": 4, "disagree": 0}, "on_each_pair's_order": {"agree": 4, "disagree": 1, "too_close_to_tell": 1}, "mean_difference": -0.127, "mean_absolute_difference_as_percent_of_the_mean_size": 2.6, "mean_absolute_difference_in_changes_between_members_as_percent_of_their_mean_size": 116.3}, "r²SCAN-D4 against ωB97M-V": {"on_each_member's_sign": {"agree": 4, "disagree": 0}, "on_each_pair's_order": {"agree": 4, "disagree": 1, "too_close_to_tell": 1}, "mean_difference": -0.09, "mean_absolute_difference_as_percent_of_the_mean_size": 3.0, "mean_absolute_difference_in_changes_between_members_as_percent_of_their_mean_size": 146.2}, "B2GP-PLYP-D3(BJ) against ωB97M-V": {"on_each_member's_sign": {"agree": 4, "disagree": 0}, "on_each_pair's_order": {"agree": 3, "disagree": 0, "too_close_to_tell": 3}, "mean_difference": 0.0825, "mean_absolute_difference_as_percent_of_the_mean_size": 2.0, "mean_absolute_difference_in_changes_between_members_as_percent_of_their_mean_size": 76.0}, "CCSD(T) against ωB97M-V": {"on_each_member's_sign": {"agree": 4, "disagree": 0}, "on_each_pair's_order": {"agree": 4, "disagree": 0, "too_close_to_tell": 2}, "mean_difference": -0.0125, "mean_absolute_difference_as_percent_of_the_mean_size": 1.2, "mean_absolute_difference_in_changes_between_members_as_percent_of_their_mean_size": 64.4}}}]}